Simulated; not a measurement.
{"formula": "Na2CdSnS4", "space_group": "I-4", "property": "relaxed structure and ground state", "method": {"name": "BEEF-vdW", "program": "VASP 6.6.1", "in_general": "The crystal is relaxed with density functional theory in VASP, a plane-wave PAW code, using BEEF-vdW, a nonlocal van der Waals functional that was trained on molecules, solids and surfaces, with spin. DFT starts from a learned potential's guess (PET-MAD or PET-OMat) where that lies near the starting structure, and from the starting structure too where the guess goes far. A few collinear magnetic orders are tried wherever a moment survives, and the relaxation keeps the starting symmetry unless such an order lowers it. All this is at 0 K, for perfectly ordered crystals, without zero-point energy, spin–orbit coupling or a Hubbard U. VASP gives the energies, forces and stresses, and our own optimiser moves the atoms and the cell, with the stress corrected for the finite cutoff."}, "structure": {"cell": {"a": 6.383, "c": 10.976}, "sites": [["Na", "2a", 0, 0, 0], ["Na", "2c", 0, 0.5, 0.25], ["Cd", "2b", 0, 0, 0.5], ["Sn", "2d", 0, 0.5, 0.75], ["S", "8g", 0.2142, 0.2643, 0.6281]], "relaxed_in": "BEEF-vdW", "starting_structure": "a calculated one from the Materials Project", "before_relaxation": {"space_group": "C2", "cell": {"a": 9.004, "b": 10.498, "c": 6.467, "beta": 133.8}, "sites": [["Na", "2a", 0, 0, 0], ["Na", "2b", 0, 0.2537, 0.5], ["Cd", "2a", 0, 0.4873, 0], ["Sn", "2b", 0, 0.7374, 0.5], ["S", "4c", 0.2115, 0.6117, 0.4719], ["S", "4c", 0.2296, 0.8597, 0.9403]]}}, "values": {"volume_Å3_per_atom": 27.95, "density_g_per_cm3": 3.01, "formation_energy_eV_per_atom": -0.839, "band_gap_eV": 1.99, "least_direct_gap_eV": 1.99, "magnetic_order": "none"}, "notes_on_the_results": {"notes": ["Relaxed Na₂CdSnS₄: space group I-4, 8 atoms in the primitive cell, 27.95 Å³ per atom, 3.01 g/cm³", "The crystal began in space group C2 with 8 atoms in the primitive cell, and ended within 0.03 Å of this higher symmetry.", "Neighbours: Na1 has 4 S at 2.75 Å [NaS₄ tetrahedron, angles 105 to 119°]. Na2 has 4 S at 2.82 Å [NaS₄ tetrahedron, angles 103 to 123°]. Cd has 4 S at 2.59 Å [CdS₄ tetrahedron, angles 107 to 114°]. Sn has 4 S at 2.43 Å [SnS₄ tetrahedron]. S has 1 Sn at 2.43 Å, 1 Cd at 2.59 Å and 2 Na at 2.75 and 2.82 Å.", "Formation energy: −0.839 eV per atom, from bcc Na (space group Im-3m), hcp Cd (space group P6_3/mmc), grey Sn (space group Fd-3m) and orthorhombic S₈ (space group Fddd).", "Magnetism: no moments survive from a start with parallel spins.", "Band gap (BEEF-vdW): 1.99 eV, direct, at Γ."]}, "run_times": {"this_calculation": ["VASP, BEEF-vdW single point (8 atoms, 3×3×3 k-mesh, spin-polarised, light settings): 62 s on 16 vCPUs (AMD EPYC).", "The learned potential PET-OMat, finite-difference Hessian to precondition DFT's relaxation, 3 runs (8 atoms): 9 to 12 s each on 4 vCPUs (AMD EPYC), summing to 31 s.", "VASP, BEEF-vdW relaxation, 3 runs (8 atoms): from 77 s (3×3×3 k-mesh, 3 steps) to 6.2 min (3×3×3 k-mesh, 5 steps) on 16 vCPUs, summing to 10 min.", "VASP, BEEF-vdW single point with band energies (8 atoms, 48 k-points, bands at 114 k-points): 2.5 min on 16 vCPUs (AMD EPYC).", "Together these used 3.7 vCPU-hours."]}}